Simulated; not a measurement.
{"formula": "Y3Ru2Sn", "space_group": "P4/mmm", "property": "electric field gradients and quadrupole couplings", "method": {"name": "r²SCAN", "program": "dft", "known_error": "In our tests on 74 crystals, 83 quadrupole couplings of various elements lay typically 10% from the measured ones, and within 25% four times in five, though small ones can be far off."}, "notes": ["The gradients are for atoms at rest. Vzz is the tensor's principal value of largest size. A coupling is the size of eQVzz/h, for the isotope's tabulated quadrupole moment Q (Stone, IAEA, INDC(NDS)-0833, 2021). A site's number counts its element's sites in the structure's order.", "Spin–orbit coupling is left out, which can move the gradients at and beside Sn. In our tests it moved some heavy elements' by next to nothing, and Bi's in Bi₂Se₃ by over half."], "caution": "Some of these results are doubtful; see the notes after them.", "structure": {"cell": {"a": 3.496, "c": 10.729}, "sites": [["Y", "1a", 0, 0, 0], ["Y", "2g", 0, 0, 0.3043], ["Ru", "2h", 0.5, 0.5, 0.1587], ["Sn", "1d", 0.5, 0.5, 0.5]], "relaxed_in": "r²SCAN", "starting_structure": "a calculated one from the Alexandria database"}, "values": {"sites": {"Y1": {"Vzz_1e21_V_per_m2": 1.23, "asymmetry": 0.0}, "Y2": {"Vzz_1e21_V_per_m2": 2.27, "asymmetry": 0.0}, "Ru": {"Vzz_1e21_V_per_m2": 3.18, "asymmetry": 0.0, "Vzz_axis": "along c", "isotope": "101Ru", "quadrupole_coupling_size_MHz": 35.3, "highest_NQR_line_MHz": 10.6}, "Sn": {"Vzz_1e21_V_per_m2": -6.88, "asymmetry": 0.0}}}, "ground_state": {"method": "r²SCAN", "program": "dft", "energy_above_hull_meV_per_atom": 87, "magnetic_order": "none"}, "notes_on_the_results": {"notes": ["By Löwdin's projections, Ru's d orbitals hold 7.53 electrons, and dxy + dx²−y² − (dxz + dyz)/2 − dz² is −0.01, with z along the axis of Vzz. These counts move charge from anions to cations, so they compare only between sites with like neighbours, and to about 0.03 electron. A positive imbalance makes Vzz more positive, but uneven p orbitals, which aren't counted, often outweigh it.", "At Y1, Y2 and Sn, a coarser mesh of k-points may change the gradient by up to a quarter, or by 0.04 × 10²¹ V/m² where it is small."]}, "run_times": {"this_property": ["r²SCAN single point with electric field gradients (6 atoms, 2,890 k-points): 9 s on 16 vCPUs (AMD EPYC).", "r²SCAN single point with electric field gradients (6 atoms, 1,352 k-points): 24 s on 4 vCPUs (AMD EPYC).", "r²SCAN single point (6 atoms, 726 k-points): 21 s on 4 vCPUs (AMD EPYC).", "Together these used 5.4 vCPU-minutes."]}}